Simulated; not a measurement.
{"formula": "Rb3Rh2Br9", "space_group": "P6_3/mmc", "property": "lattice thermal conductivity", "of": {"temperature_K": 600}, "method": {"name": "the phonons' Boltzmann equation with three-phonon, four-phonon and isotope scattering, and wave-like tunnelling between branches, on forces from r²SCAN+rVV10", "program": "The DFT code, phono3py 4.13 and FourPhonon 1.3, with our own scripts for the force constants", "known_error": "In our tests near 300 K, some in PBEsol, crystals that were too anharmonic for this method or had imaginary modes came out at 0.3 to 4 times the measured value."}, "notes": ["The crystal is taken as perfectly ordered, and any mixing of its elements on one kind of site, as in a solid solution, would usually lower the conductivity, and greatly if their masses differ widely.", "An element's sites are numbered in the order in which the structure lists them.", "Wavevectors q are in the reciprocal axes of the conventional cell.", "The remaining notes are on the crystal's structure and ground state.", "In our tests on compounds of Rh, Ir, Pd, Pt or Au with oxygen or a halogen, the gap in r²SCAN+rVV10 was typically 30 to 50% narrower than HSE06's, which may itself be too wide."], "caution": "Some of these results are doubtful; see the notes after them.", "values": {"conductivity_W_per_m_K": null}, "structure": {"cell": {"a": 7.25, "c": 18.469}, "sites": [["Rb", "2b", 0, 0, 0.25], ["Rb", "4f", "1/3", "2/3", 0.0687], ["Rh", "4f", "1/3", "2/3", 0.6637], ["Br", "6h", 0.5087, 0.0174, 0.25], ["Br", "12k", 0.172, 0.344, 0.589]], "relaxed_in": "r²SCAN+rVV10", "starting_structure": "a guess, made by putting other elements into another crystal's structure, and relaxing or resizing it with learned potentials"}, "ground_state": {"method": "r²SCAN+rVV10", "program": "dft", "energy_above_hull_meV_per_atom": 0, "magnetic_order": "none"}, "notes_on_the_results": {"notes": ["The conductivity isn't settled, since in displacements as large as thermal motion's at 600 K the cubic forces are 31.4% of the harmonic ones, and we trust force constants of the lattice at rest only up to 30%. The fitted force constants give no imaginary phonon.", "Its phonons' widths are on average 15.9% of their frequencies, counting none as over 100%, where we trust this perturbation theory only up to 8%. Without four-phonon scattering, whose calculated rates are unsure once they are so high, the mean width would be 8.8%. The solution itself came to 0.23 W/(m K), as a mean over directions. That and the figures below may be far off, and count as no values. In our tests, crystals that were too anharmonic mostly came out at 0.4 to 0.9 times their measured conductivities, but CuI at 4 times. The force constants were fitted to the forces in 46 randomly displaced supercells, with Born charges found by perturbation theory with r²SCAN.", "By direction, the solution came to 0.21 W/(m K) in the plane of a and b, and 0.27 along c.", "The heat capacity is 1.37 MJ/(m³ K). In displacements as large as classical thermal motion's, the cubic forces are 31% of the harmonic ones. The strongest bonds set that figure, which says little of a loosely held atom. Over all the modes, most of which carry little heat, the phonons' widths are on average 15.9% of their frequencies, and would be 8.8% without four-phonon scattering. Four-phonon collisions make 31% of the scattering of those that carry the heat.", "Half of the heat is carried by phonons below 21 cm⁻¹, and nine tenths below 58, in a spectrum that reaches 268 and whose widest gap runs from 194 to 238. Half is carried by free paths of over 2.7 nm, in modes that hold 0.96% of the heat capacity. Half is carried by phonons that are faster than 1.3 km/s, and half by those that live longer than 1.9 ps. These medians follow whichever modes still carry the heat, so more scattering can raise them.", "By frequency, in steps of 20 cm⁻¹ from zero, the shares of the heat are 49, 34, 7, 3, 1 and 1%, with 5% above 120. By branch, counted from the lowest at each wavevector, the first 6 carry 18, 24, 7, 9, 14 and 5%, and the other 78 together 23%.", "These are the 8 modes with the largest shares of the heat on this mesh of 243 wavevectors, each with its number of equivalent wavevectors, its frequency, speed and lifetime, and their joint share: branch 2 at q = (1/9, 0, 1/3), ×12, 14 cm⁻¹, 1.6 km/s, 7.2 ps, 6.7%; branch 5 at q = (0, 0, 1/3), ×2, 16 cm⁻¹, 2.5 km/s, 11 ps, 5.4%; branch 2 at q = (1/9, 0, 0), ×6, 9 cm⁻¹, 1.5 km/s, 12 ps, 5.0%; branch 5 at q = (1/9, 0, 1/3), ×12, 19 cm⁻¹, 2.0 km/s, 2.7 ps, 4.3%; branch 1 at q = (1/9, 1/9, 1/3), ×12, 16 cm⁻¹, 1.7 km/s, 4.2 ps, 3.4%; branch 1 at q = (2/9, 0, 1/3), ×12, 17 cm⁻¹, 1.7 km/s, 3.4 ps, 2.9%; branch 1 at q = (1/9, 0, 1/3), ×12, 10 cm⁻¹, 1.3 km/s, 4.1 ps, 2.7%; branch 1 at q = (2/9, 1/9, 1/3), ×24, 18 cm⁻¹, 1.4 km/s, 2.2 ps, 2.4%. The modes nearest Γ also stand for the longer waves that the mesh misses, so their shares, and those of the lowest frequencies, depend on the mesh. The four-phonon rates are sampled at random, so the lifetime and share of a mode that is scattered mostly that way can be far off.", "It would be 29% higher without four-phonon scattering, the same with one isotope of each element, and the same by relaxation times, which treat every collision as resisting the flow. Tunnelling between modes gives 54% of it, or 0.12 W/(m K), which is left out of the shares of the heat above. Our own correction for the longest sound waves, which phono3py's mesh samples poorly, gives 6% of the conductivity. In grains of 100 nm, whose walls scatter every phonon, it is 0.22 W/(m K), or 96% as much. That includes 0.12 W/(m K) of tunnelling, which was calculated again with the walls' scattering added to the modes' widths. Of the heat in those grains, tunnelling aside, half is carried below 23 cm⁻¹ and nine tenths below 61, and the lowest three branches carry 48%. With tunnelling, the conductivity within such a grain is 0.20 W/(m K) along a, 0.20 along b and 0.27 along c. Tunnelling isn't calculated again for the mean values without four-phonon scattering and with one isotope of each element, but is held at 0.12 W/(m K).", "By the fitted force constants, the lowest optical mode at Γ is 15 cm⁻¹, moving the atoms mostly perpendicular to c, with 66% of its kinetic energy on Br (59% on Br2) and 27% on Rb (27% on Rb2); and the lowest mode of the waves that double the cell, at A, is 8 cm⁻¹, moving the atoms mostly perpendicular to c, with 62% of its kinetic energy on Br (45% on Br2 and 17% on Br1), 23% on Rb (17% on Rb2) and 15% on Rh. Under 40 cm⁻¹ the fit can be off by tens of cm⁻¹, and can hide a weak instability. A mode can be low because its atoms are heavy, so these shares needn't show which atom is held most loosely.", "At 600 K its phonons are strongly damped. Heat then also shifts their frequencies, which is left out, and can change the value by a third or more.", "A separate calculation of its harmonic spectrum, by frozen waves, found no imaginary mode at its own wavevectors."]}, "run_times": {"this_property": ["Drawing of randomly displaced supercells: 2 s on 4 vCPUs (AMD EPYC).", "r²SCAN+rVV10 single point, 50 runs: from 9 s (84 atoms, 3 k-points) to 2.9 min (140 atoms, 2×2×2 k-mesh) on 16 vCPUs, summing to 34 min.", "r²SCAN DFPT permittivity and Born charges with their ground state (28 atoms, 50 k-points, further k-points of its own for the field's response): 43 s on 16 vCPUs (Intel Xeon).", "phono3py and FourPhonon, phonon Boltzmann transport with three-phonon scattering and randomly sampled four-phonon processes, after a fit of force constants to given forces (28 atoms, 243 three-phonon q-points): 2.9 min on 16 vCPUs (Intel Xeon).", "Together these used 10 vCPU-hours."]}}